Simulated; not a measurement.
{"formula": "(O2)Pd2(HF)2(HF2)F8", "space_group": "P-1", "property": "electric field gradients and quadrupole couplings", "method": {"name": "r²SCAN+rVV10", "program": "dft", "known_error": "In our tests on 74 crystals, none a known magnet or with a U, 83 quadrupole couplings lay typically 10% from the measured ones, but small ones can be far off, and in four salts with nearly degenerate d orbitals Fe's Mössbauer splittings were mostly 1.6 to 3 times too large."}, "notes": ["The gradients are for atoms at rest. Vzz is the tensor's principal value of largest size. A coupling is the size of eQVzz/h, for the isotope's tabulated quadrupole moment Q (Stone, IAEA, INDC(NDS)-0833, 2021). A site's number counts its element's sites in the structure's order.", "The gradients are those of the magnetic state, whose order, uneven filling of the orbitals or slight distortion can give a site a gradient or an asymmetry that the structure's symmetry forbids. Where it makes a site's atoms differ, the largest is given. An NQR line leaves out the hyperfine field of that order, which would split it.", "Our tests had no ²H. Where water or a CH₃, NH₃ or NH₄ group turns, a measured coupling is an average, and can be far smaller.", "The remaining notes are on the crystal's structure and ground state.", "Where the moments lie on non-metals, the gap in r²SCAN+rVV10 can be far narrower than a hybrid functional's.", "r²SCAN+rVV10 can choose the wrong magnetic order, or give one to a crystal that really has none."], "caution": "Some of these results are doubtful; see the notes after them.", "structure": {"cell": {"a": 5.493, "b": 9.419, "c": 9.951, "alpha": 113.25, "beta": 103.26, "gamma": 102.01}, "sites": [["Pd", "2i", 0.0509, 0.245, 0.2936], ["Pd", "2i", 0.3418, 0.7761, 0.1917], ["O", "2i", 0.1665, 0.3628, 0.7226], ["O", "2i", 0.2988, 0.4672, 0.714], ["H", "2i", 0.123, 0.2879, 0.0552], ["H", "2i", 0.2975, 0.0621, 0.3783], ["H", "2i", 0.3384, 0.0264, 0.8706], ["F", "2i", 0.0262, 0.3101, 0.9475], ["F", "2i", 0.1281, 0.9922, 0.861], ["F", "2i", 0.1232, 0.7883, 0.5764], ["F", "2i", 0.2168, 0.4651, 0.4353], ["F", "2i", 0.2475, 0.9304, 0.358], ["F", "2i", 0.2279, 0.7087, 0.809], ["F", "2i", 0.2364, 0.2726, 0.1504], ["F", "2i", 0.2482, 0.6189, 0.2585], ["F", "2i", 0.3085, 0.1465, 0.6706], ["F", "2i", 0.346, 0.1946, 0.3979], ["F", "2i", 0.4381, 0.9426, 0.1232], ["F", "2i", 0.4345, 0.6297, 0.0393]], "relaxed_in": "r²SCAN+rVV10", "starting_structure": "a calculated one from the Open Quantum Materials Database"}, "values": {"sites": {"Pd1": {"Vzz_1e21_V_per_m2": null}, "Pd2": {"Vzz_1e21_V_per_m2": null}, "O1": {"Vzz_1e21_V_per_m2": -16.6, "asymmetry": 0.32, "Vzz_axis": "at 90° to its shortest bond (to O)", "isotope": "17O", "quadrupole_coupling_size_MHz": 10.3, "highest_NQR_line_MHz": 3.03}, "O2": {"Vzz_1e21_V_per_m2": -15.7, "asymmetry": 0.18, "Vzz_axis": "at 90° to its shortest bond (to O)", "isotope": "17O", "quadrupole_coupling_size_MHz": 9.71, "highest_NQR_line_MHz": 2.89}, "H1": {"Vzz_1e21_V_per_m2": 1.1, "asymmetry": 0.2, "isotope": "2H", "quadrupole_coupling_size_MHz": 0.076, "highest_NQR_line_MHz": 0.061}, "H2": {"Vzz_1e21_V_per_m2": 0.93, "asymmetry": 0.03, "isotope": "2H", "quadrupole_coupling_size_MHz": 0.064, "highest_NQR_line_MHz": 0.048}, "H3": {"Vzz_1e21_V_per_m2": 0.95, "asymmetry": 0.17, "isotope": "2H", "quadrupole_coupling_size_MHz": 0.066, "highest_NQR_line_MHz": 0.052}, "F1": {"Vzz_1e21_V_per_m2": 18.7, "asymmetry": 0.49}, "F2": {"Vzz_1e21_V_per_m2": -14.6, "asymmetry": 0.85}, "F3": {"Vzz_1e21_V_per_m2": 30.6, "asymmetry": 0.03}, "F4": {"Vzz_1e21_V_per_m2": 30.7, "asymmetry": 0.03}, "F5": {"Vzz_1e21_V_per_m2": 15.9, "asymmetry": 0.81}, "F6": {"Vzz_1e21_V_per_m2": 24.6, "asymmetry": 0.29}, "F7": {"Vzz_1e21_V_per_m2": 15.5, "asymmetry": 0.9}, "F8": {"Vzz_1e21_V_per_m2": 25.5, "asymmetry": 0.29}, "F9": {"Vzz_1e21_V_per_m2": 23.8, "asymmetry": 0.36}, "F10": {"Vzz_1e21_V_per_m2": 16.2, "asymmetry": 0.82}, "F11": {"Vzz_1e21_V_per_m2": 15.3, "asymmetry": 0.9}, "F12": {"Vzz_1e21_V_per_m2": 29.3, "asymmetry": 0.02}}}, "ground_state": {"method": "r²SCAN+rVV10", "program": "dft", "energy_above_hull_meV_per_atom": 0, "magnetic_order": "ferromagnetic", "kind_of_order_is_decided_in_this_method": false}, "notes_on_the_results": {"notes": ["In 10²¹ V/m², Vzz comes out as −2.54 (asymmetry 0.20) at Pd1 and +1.46 (asymmetry 0.03) at Pd2. That isn't given as a value, since it's what is left of large parts that cancel, on which our codes have disagreed.", "By Löwdin's projections, O1's p orbital along the axis of Vzz holds 1.50 electrons, and the two across it 1.18 each on average; O2's p orbital along the axis of Vzz holds 1.49 electrons, and the two across it 1.19 each on average. These counts move charge from anions to cations, so they compare only between sites with like neighbours, and to about 0.03 electron. In our tests such counts followed large changes of a gradient, but not always those of about 10%.", "Where the asymmetry is near 1, Vzz's sign and axis say little.", "The remaining notes are on the crystal's structure and ground state.", "The magnetic order is undecided, since the lowest states are too close to rank with confidence."]}, "run_times": {"this_property": ["r²SCAN+rVV10 single point with electric field gradients (38 atoms, 96 k-points, spin-polarised): 2.1 min on 16 vCPUs (Intel Xeon).", "r²SCAN+rVV10 single point (38 atoms, 96 k-points, spin-polarised): 3.1 min on 16 vCPUs (Intel Xeon).", "Together these used 84 vCPU-minutes."]}}